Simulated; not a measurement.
{"formula": "CoSn2", "space_group": "I4/mcm", "property": "phonon spectrum", "method": {"name": "harmonic phonons by finite displacements in r²SCAN", "program": "The DFT code for the forces and phonopy 4.13 for the interpolation, with our own scripts for the force constants and sums", "known_error": "In our tests on crystals that r²SCAN makes magnetic metals, the highest optical frequency at Γ, without any longitudinal shift, was typically 4% from the measured one and at worst 19% (12 crystals), but it gave a stable ferromagnet (hcp Co) a large imaginary mode in two programs."}, "notes": ["The force constants are from frozen waves at 4 distinct wavevectors, on a superlattice that is at least 10 Å across.", "The electrons are smeared by 0.15 eV, which weakens any anomaly that comes from the Fermi surface.", "The sums over the modes are given whether or not the crystal survives to each temperature, and leave out anharmonicity, thermal expansion, the electrons' part and the spins' part.", "The k-points can move a metal's low modes far: in our tests a denser mesh raised one by half in one metal, and made a large imaginary one real in another.", "The spectrum is that of this magnetic state, and weak moments that the real metal lacks could hide an instability.", "An instability that the Fermi surface causes between the calculated wavevectors could be missed, as could a weak one to a uniform strain.", "The Debye temperature is that of a Debye spectrum with the same mean frequency, and can lie far from the usual one, which rests on the sound waves.", "The dispersion's lines are in the reciprocal axes of the conventional cell, and run from Γ up to the wave that doubles the primitive cell. A point with * is interpolated, which is least sure for the lowest branches, and can make a real mode imaginary.", "Wavevectors q are in the reciprocal axes of the conventional cell.", "The values leave out spin–orbit coupling.", "The remaining notes are on the crystal's structure and ground state.", "A real form can lie above another if it is made at high pressure or temperature. DFT can also misrank two forms, as r²SCAN puts rutile above anatase, and hcp Co above bcc.", "r²SCAN puts the magnetic metals Cr, Fe and Co too low in energy beside many of their compounds, so one that has been made can seem unstable, most of all where that element is among its competing phases. r²SCAN puts grey tin, the reference for Sn, about 0.1 eV per atom too far below white tin, the metal (against the real difference in Mehl et al., arXiv:2010.07168). So a metal's formation energy can be about 0.1 eV too high for each Sn atom, as our fit to measured intermetallics also finds, with a wide scatter. That changes its energy above the hull only where elemental Sn is a competing phase.", "r²SCAN can give a metal moments that are too large, or that the real one lacks, and can choose the wrong order."], "values": {"has_imaginary_modes": false, "highest_frequency_cm-1": 225, "optical_frequencies_at_gamma_cm-1": [97, 110, 116, 116, 122, 124, 124, 142, 148, 162, 162, 170, 187, 187, 225], "frequencies_at_zone_boundary_cm-1": {"q = (1/2, 1/2, 0)": [70, 80, 80, 96, 98, 99, 125, 126, 126, 133, 136, 138, 142, 153, 168, 189, 197, 219], "q = (0, 0, 1)": [76, 76, 89, 89, 101, 101, 102, 103, 105, 110, 129, 129, 131, 162, 173, 176, 176, 217], "q = (1/2, 0, 1/2)": [77, 77, 94, 94, 103, 103, 114, 114, 139, 139, 148, 148, 159, 159, 175, 175, 192, 192]}, "dispersion_cm-1": {"(ζ, 0, 0)": {"ζ = 0": [0, 0, 0, 97, 110, 116, 116, 122, 124, 124, 142, 148, 162, 162, 170, 187, 187, 225], "ζ = 1/4*": [40, 41, 60, 86, 110, 115, 116, 120, 122, 123, 140, 155, 157, 161, 164, 186, 188, 223], "ζ = 1/2*": [70, 71, 73, 102, 108, 111, 113, 114, 120, 122, 131, 145, 149, 151, 163, 183, 191, 221], "ζ = 3/4*": [72, 78, 89, 94, 100, 102, 103, 114, 116, 125, 127, 134, 134, 147, 165, 178, 187, 218], "ζ = 1": [76, 76, 89, 89, 101, 101, 102, 103, 105, 110, 129, 129, 131, 162, 173, 176, 176, 217]}, "(ζ, ζ, 0)": {"ζ = 0": [0, 0, 0, 97, 110, 116, 116, 122, 124, 124, 142, 148, 162, 162, 170, 187, 187, 225], "ζ = 1/8*": [28, 30, 44, 91, 109, 114, 118, 121, 122, 125, 141, 152, 158, 163, 167, 187, 188, 224], "ζ = 1/4*": [52, 54, 79, 83, 107, 108, 112, 122, 123, 126, 139, 149, 156, 161, 166, 187, 190, 222], "ζ = 3/8*": [68, 71, 76, 101, 101, 103, 116, 124, 125, 126, 135, 141, 153, 155, 168, 188, 195, 220], "ζ = 1/2": [70, 80, 80, 96, 98, 99, 125, 126, 126, 133, 136, 138, 142, 153, 168, 189, 197, 219]}, "(0, 0, ζ)": {"ζ = 0": [0, 0, 0, 97, 110, 116, 116, 122, 124, 124, 142, 148, 162, 162, 170, 187, 187, 225], "ζ = 1/4*": [28, 28, 50, 98, 109, 110, 110, 126, 129, 129, 144, 158, 162, 162, 176, 181, 181, 215], "ζ = 1/2*": [52, 52, 83, 100, 100, 105, 106, 130, 130, 133, 134, 153, 153, 174, 174, 183, 187, 188], "ζ = 3/4*": [68, 68, 95, 95, 97, 103, 111, 111, 120, 120, 124, 138, 138, 163, 174, 174, 179, 210], "ζ = 1": [76, 76, 89, 89, 101, 101, 102, 103, 105, 110, 129, 129, 131, 162, 173, 176, 176, 217]}}, "density_of_states": {"bin_width_cm-1": 20, "percent_of_modes": [0, 1, 2, 9, 10, 21, 14, 17, 11, 10, 4, 1]}, "mean_frequency_cm-1": 131, "mean_frequency_by_element_cm-1": {"Co": 154, "Sn": 120}, "debye_temperature_of_the_mean_frequency_K": 252, "widest_gap_cm-1": 0, "zero_point_energy_meV_per_atom": 24.4, "vibrational_free_energy_meV_per_atom": {"50 K": 24, "100 K": 19, "200 K": -4, "298 K": -38, "600 K": -187, "1000 K": -444}, "vibrational_entropy_J_per_K_mol_atoms": {"50 K": 4.2, "100 K": 14.0, "200 K": 28.7, "298 K": 38.1, "600 K": 55.2, "1000 K": 67.9}, "isochoric_heat_capacity_J_per_K_mol_atoms": {"50 K": 9.4, "100 K": 18.5, "200 K": 23.0, "298 K": 24.1, "600 K": 24.7, "1000 K": 24.9}, "isochoric_specific_heat_at_298_K_J_per_g_K": 0.244, "mean_on_site_force_constant_N_per_m": {"Co": 87, "Sn": 110}, "rms_displacement_along_one_axis_at_298_K_Å": {"Co": 0.086, "Sn": 0.079}, "rms_displacement_along_one_axis_at_0_K_Å": {"Co": 0.045, "Sn": 0.036}, "rms_displacement_by_axis_at_298_K_Å": {"Co": {"c": 0.078, "perpendicular to c": 0.09}, "Sn": {"c": 0.081, "perpendicular to c": 0.077}}}, "structure": {"cell": {"a": 6.32, "c": 5.452}, "sites": [["Co", "4a", 0, 0, 0.25], ["Sn", "8h", 0.1671, 0.6671, 0]], "relaxed_in": "r²SCAN", "starting_structure": "a measured one from the Crystallography Open Database"}, "ground_state": {"method": "r²SCAN", "program": "dft", "energy_above_hull_meV_per_atom": 112, "magnetic_order": "antiferromagnetic"}, "notes_on_the_results": {"notes": ["The zone's boundary is listed only where a wave doubles the cell. The softest mode there has 87% of its kinetic energy on Sn and 13% on Co, and moves the atoms mostly along c. Sn moves furthest.", "The spectrum has no gap wider than 6 cm⁻¹.", "The forces are those of its calculated antiferromagnetic order at 0 K.", "The remaining notes are on the crystal's structure and ground state.", "Another structure of this formula, one built by analogy with a form of IrSn₂, in space group Fm-3m, lies 55 meV per atom below the crystal."]}, "run_times": {"this_property": ["r²SCAN single point, 15 runs (spin-polarised): from 22 s (12 atoms, 384 k-points) to 7.5 min (24 atoms, 192 k-points) on 16 vCPUs, summing to 55 min.", "phonopy, phonon spectrum and thermal properties from given force constants (6 atoms): 1 s on 4 vCPUs (Intel Xeon).", "phonopy, phonon density of states from given force constants (6 atoms): 1 s on 4 vCPUs (Intel Xeon).", "phonopy, phonon dispersion from given force constants (6 atoms): 1 s on 4 vCPUs (Intel Xeon).", "Together these used 15 vCPU-hours."]}}